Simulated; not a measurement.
{"title": "AsH₃(g) → AsH₂* + H*, at the two atoms of one dimer (bare Si and bare Ge) on Si(001)-2×1", "sort": "dissociative adsorption", "process": "epitaxy on Si from the vapour, or its doping, pretreatment or contamination", "equation": "AsH₃(g) → AsH₂* + H*", "surface": "Si(001)-2×1: rows of dimers, eight to a cell. It is clean. The site is the two atoms of one dimer (Si and Ge), which are bare. In the equation, * marks a group on the surface.", "molecules": ["arsine"], "series": [{"series": "dissociative adsorption, as the site's atoms change (reaction: AsH₃(g) → AsH₂* + H*; crystal: Si; face: (001)-2×1; cover of the other sites: none; site: the two atoms of one dimer)", "what_changes": "the site's atoms", "here": "at the two atoms of one dimer (bare Si and bare Ge)"}, {"series": "dissociative adsorption, as the reaction changes (crystal: Si; face: (001)-2×1; cover of the other sites: none; at the two atoms of one dimer (bare Si and bare Ge))", "what_changes": "the reaction", "here": "AsH₃(g) → AsH₂* + H*"}, {"series": "dissociative adsorption, as the crystal changes (reaction: AsH₃(g) → AsH₂* + H*; face: (001)-2×1; cover of the other sites: none; strain: that of growth on Si; at the two atoms of one dimer (bare Si and bare Ge))", "what_changes": "the crystal", "here": "Si"}, {"series": "dissociative adsorption, as the cover of the other sites changes (reaction: AsH₃(g) → AsH₂* + H*; crystal: Si; face: (001)-2×1; at the two atoms of one dimer (bare Si and bare Ge))", "what_changes": "the cover of the other sites", "here": "none"}, {"series": "dissociative adsorption, as the site changes (reaction: AsH₃(g) → AsH₂* + H*; crystal: Si; face: (001)-2×1; cover of the other sites: none; site's atoms: Si and Ge)", "what_changes": "the site", "here": "at the two atoms of one dimer (bare Si and bare Ge)"}], "method": {"slab": "The slab has 7 atomic layers, and was built at the bulk's r²SCAN+rVV10 lattice constants. Its lowest two layers are held, as is the underside's ending of H. The top's reconstruction and cover were chosen, and weren't tested against others. For this record DFT relaxed all but the 64 held atoms of the slab's 144 (GeSi₁₁₁H₃₂), in a periodic cell of 15.37 by 15.37 Å at 90° (2.36 nm²) that is 25 Å high.", "dft": "Plane-wave PAW DFT in our DFT code, with a cutoff of 510 eV (around which the plane waves fade out), the single k-point (0.25, 0.25), Gaussian smearing of 0.02 eV and a dipole correction. Each gas is one molecule in a box, at the same cutoff. Structures were converged on r²SCAN+rVV10's own forces, to 0.03 eV/Å unless a doubt says otherwise, by our optimiser, in which a learned potential only chooses the next point. Each energy is then a single point with a search for lower electronic states, magnetic ones included. The values in HSE06-D3(BJ), rev-vdW-DF2 and RPBE are such single points on r²SCAN+rVV10's structures, and not those methods' own minima or saddles. RPBE has no dispersion term, so can put a state that dispersion binds, as it does a large adsorbed molecule, far too high.", "search": "Paths were searched with the potential PET-MAD (PET-MAD-S 1.6, learned from r²SCAN without spin), with D3(BJ) added. From 2 choices of reacting atoms it relaxed 248 poses with the bonds half made, tried to climb from 36 of them to saddles, and drove the bonds from 36 other starts, and found 23 paths, repeats included. The choices were of these sorts: AsH₂ goes to the Si atom and H to the Ge atom; AsH₂ goes to the Ge atom and H to the Si atom. Some of those tries were on this slab with its other bare atoms of group IV capped by H, since the potential can let them catch the fragments. A saddle from there was only a first guess on the bare slab. 3 of the lowest paths were then tried in DFT. The record gives one that runs downhill from the gas if there is one, and otherwise the lowest, preferring those without side reactions. Each saddle has a negative curvature in DFT, and was followed down on both sides. A lower path, or another reaction altogether, may exist. Any barrier between the gas and the path's start wasn't searched for in DFT.", "zero_point_terms": "They are harmonic, from the vibrations of 10 atoms at and around the reacting bonds, with all the others held. Each is for r²SCAN+rVV10's own states, and needn't suit a method whose value is between others.", "warnings": "The optimiser's points go through the program's interface for dynamics, which can warn of a trajectory's energy whenever the search jumps to an unrelated structure. A real change of electronic state at a given structure shows against its single point, and is then listed as a doubt."}, "known_errors": ["This sort of step missed our check against measurements. Against 3 measured activation energies of hydrides' and HCl's sticking on Si(001) and Ge(001), with zero-point terms added and the lowest of our mechanisms for each, r²SCAN+rVV10 was off by 0.33 eV on average (98% of their mean size), and too low in each. On the same structures the error was 0.26 eV (77%) in HSE06-D3(BJ), 0.21 eV (62%) in rev-vdW-DF2, 0.19 eV (57%) in RPBE. An apparent activation energy of sticking is only a rough measure of the saddle's energy from the gas.", "In 94 random steps of this kind, a second search with two to four times the tries found a path more than 0.1 eV lower, or one with no barrier, in 6, where barriers averaged 1.0 eV. Six slower ones hadn't ended, and neither search can find a mechanism that wasn't among its routes.", "On our structures, mostly of non-metals, VASP's single points repeated 133 of r²SCAN+rVV10's barriers to 0.008 eV on average (1% of their mean size), and 159 reaction energies to 0.012 eV (1%). A finer k-mesh moved such values by under 0.01 eV on average (under 1%), and by 0.17 eV at most.", "Energies are electronic ones, extrapolated to no smearing, with no zero-point, thermal or entropy terms and no spin–orbit coupling. They hold for this slab and coverage, and the slab's size wasn't varied for this case."], "doubts": ["Some of these results are doubtful; see the notes after them."], "reacting_bonds": {"site_and_mechanism": "AsH₂ goes to the Si atom and H to the Ge atom", "bonds_to_form": ["As145–Si11", "H146–Ge12"], "bonds_to_break": ["As145–H146"]}, "outcome": "One saddle was found on the path.", "values": [{"quantity": "barrier", "definition": "The energy of the saddle less that of the path's start.", "eV": {"r²SCAN+rVV10": 0.72, "HSE06-D3(BJ)": 0.82, "rev-vdW-DF2": 0.72, "RPBE": 0.7}, "agreement": "The slab's 3 methods with dispersion span 0.10 eV, or 14% of r²SCAN+rVV10's value.", "zero_point_term_to_add_eV": {"r²SCAN+rVV10": -0.09}}, {"quantity": "saddle's energy from the gas", "definition": "The energy of the saddle less that of the reactants apart. It's negative where the saddle lies below the gas's level.", "eV": {"r²SCAN+rVV10": -0.36, "HSE06-D3(BJ)": -0.43, "rev-vdW-DF2": -0.19, "RPBE": 0.23}, "agreement": "The slab's 3 methods with dispersion agree on the sign, and span 0.24 eV, or 67% of r²SCAN+rVV10's value. RPBE, without dispersion, has the opposite sign to r²SCAN+rVV10.", "zero_point_term_to_add_eV": {"r²SCAN+rVV10": -0.02}}, {"quantity": "reverse barrier", "definition": "The energy of the saddle less that of the path's end.", "eV": {"r²SCAN+rVV10": 1.73, "HSE06-D3(BJ)": 1.75, "rev-vdW-DF2": 1.6, "RPBE": 1.59}, "agreement": "The slab's 3 methods with dispersion span 0.15 eV, or 9% of r²SCAN+rVV10's value.", "zero_point_term_to_add_eV": {"r²SCAN+rVV10": -0.07}}, {"quantity": "adsorption energy", "definition": "The energy of the path's start less that of the reactants apart. It's negative where the gas binds. In that state Si11–As145 formed already, though none of the step's bonds has parted. Only places near the reacting sites were searched.", "eV": {"r²SCAN+rVV10": -1.08, "HSE06-D3(BJ)": -1.26, "rev-vdW-DF2": -0.91, "RPBE": -0.47}, "agreement": "The slab's 3 methods with dispersion agree on the sign, and span 0.35 eV, or 32% of r²SCAN+rVV10's value. RPBE, without dispersion, has the same sign as r²SCAN+rVV10.", "zero_point_term_to_add_eV": {"r²SCAN+rVV10": 0.07}}, {"quantity": "reaction energy", "definition": "The energy of the path's end less that of the reactants apart. It's negative where the step releases energy. The product is the minimum in which this path ends, and may not be the lowest.", "eV": {"r²SCAN+rVV10": -2.09, "HSE06-D3(BJ)": -2.18, "rev-vdW-DF2": -1.79, "RPBE": -1.36}, "agreement": "The slab's 3 methods with dispersion agree on the sign, and span 0.39 eV, or 19% of r²SCAN+rVV10's value. RPBE, without dispersion, has the same sign as r²SCAN+rVV10.", "zero_point_term_to_add_eV": {"r²SCAN+rVV10": 0.06}}, {"quantity": "reaction energy to the lowest product found", "definition": "The same equation's energy, to the lowest product of a separate search over sites and conformers, which a learned potential proposed and DFT relaxed. No path to that product was calculated. This case's series take this value. Its route or site, before it relaxed: AsH₂ goes to the Ge atom and H to the Si atom. In it Si11 is bonded to H146, Si27, Si23 and Ge12; Ge12 is bonded to Si28, Si24, As145 and Si11; As145 is bonded to H147, H148 and Ge12; H146 is bonded to Si11.", "eV": {"r²SCAN+rVV10": -2.15, "HSE06-D3(BJ)": -2.21, "rev-vdW-DF2": -1.87, "RPBE": -1.49}, "agreement": "The slab's 3 methods with dispersion agree on the sign, and span 0.34 eV, or 16% of r²SCAN+rVV10's value. RPBE, without dispersion, has the same sign as r²SCAN+rVV10."}], "rate_constants": {"about": "log₁₀ of rates in s⁻¹ over one saddle at one site, by harmonic transition-state theory. Each takes its method's energies, and r²SCAN+rVV10's quantum vibrations of the atoms that the zero-point terms cover, with those under 50 cm⁻¹ raised to that. The spread is that of the methods with dispersion. It isn't the whole error, since tunnelling, other paths, anharmonic motion and the other atoms' entropy are left out. None is given where a barrier is too low for the theory, or from a molecule that the method binds by under 3kT. They haven't been checked against measurements, and aren't rates of growth or etching.", "tables": [{"of": "From the gas over the saddle. It's for a free site and an ideal gas at 1 Torr, and holds while adsorbed molecules mostly desorb again. None is given where they would mostly fill the site.", "rates": [{"celsius": 400, "log10_per_second": {"r²SCAN+rVV10": 4.7, "HSE06-D3(BJ)": null, "rev-vdW-DF2": 3.4, "RPBE": 0.3}}, {"celsius": 600, "log10_per_second": {"r²SCAN+rVV10": 4.2, "HSE06-D3(BJ)": 4.6, "rev-vdW-DF2": 3.2, "RPBE": 0.8}, "spread_in_decades": 1.4}, {"celsius": 800, "log10_per_second": {"r²SCAN+rVV10": 3.9, "HSE06-D3(BJ)": 4.3, "rev-vdW-DF2": 3.1, "RPBE": 1.2}, "spread_in_decades": 1.2}, {"celsius": 1000, "log10_per_second": {"r²SCAN+rVV10": 3.8, "HSE06-D3(BJ)": 4.1, "rev-vdW-DF2": 3.1, "RPBE": 1.4}, "spread_in_decades": 1.0}]}, {"of": "From the path's start over the saddle. The molecule can desorb instead, so this doesn't rank gases by how readily they react.", "rates": [{"celsius": 400, "log10_per_second": {"r²SCAN+rVV10": 7.8, "HSE06-D3(BJ)": 7.0, "rev-vdW-DF2": 7.8, "RPBE": 7.9}, "spread_in_decades": 0.8}, {"celsius": 600, "log10_per_second": {"r²SCAN+rVV10": 8.9, "HSE06-D3(BJ)": 8.3, "rev-vdW-DF2": 8.9, "RPBE": 9.0}, "spread_in_decades": 0.6}, {"celsius": 800, "log10_per_second": {"r²SCAN+rVV10": 9.6, "HSE06-D3(BJ)": 9.1, "rev-vdW-DF2": 9.6, "RPBE": 9.7}, "spread_in_decades": 0.5}, {"celsius": 1000, "log10_per_second": {"r²SCAN+rVV10": 10.1, "HSE06-D3(BJ)": 9.7, "rev-vdW-DF2": 10.1, "RPBE": 10.2}, "spread_in_decades": 0.4}]}, {"of": "Backwards from the path's end over the saddle.", "rates": [{"celsius": 400, "log10_per_second": {"r²SCAN+rVV10": 0.4, "HSE06-D3(BJ)": 0.3, "rev-vdW-DF2": 1.4, "RPBE": 1.5}, "spread_in_decades": 1.1}, {"celsius": 600, "log10_per_second": {"r²SCAN+rVV10": 3.3, "HSE06-D3(BJ)": 3.2, "rev-vdW-DF2": 4.1, "RPBE": 4.2}, "spread_in_decades": 0.9}, {"celsius": 800, "log10_per_second": {"r²SCAN+rVV10": 5.2, "HSE06-D3(BJ)": 5.1, "rev-vdW-DF2": 5.8, "RPBE": 5.9}, "spread_in_decades": 0.7}, {"celsius": 1000, "log10_per_second": {"r²SCAN+rVV10": 6.4, "HSE06-D3(BJ)": 6.4, "rev-vdW-DF2": 7.0, "RPBE": 7.0}, "spread_in_decades": 0.6}]}]}, "notes": ["HSE06-D3(BJ)'s values are less sure, since the program warned of the surface before the step, the path's start, the saddle and the path's end (dispersion reference change)."], "states": {"about": "All of these are r²SCAN+rVV10's, unless a key names another method. An atom's number is its place in the cell, and a bonded neighbour is any atom within about 1.3 times the sum of the covalent radii, which at a saddle can be a mere contact. Energies count from the surface before the step, with any arriving gas far away. An imaginary wavenumber is from DFT's curvature along a direction that the optimiser's model gave, so its size is a lower limit. Stiff vibrations are the harmonic ones above 1300 cm⁻¹, of the atoms around the reacting bonds alone. Bader's charges are left out where their basins were doubtful, and on a slab with covalent bonds between like atoms, where their signs can mislead. Löwdin's are on another scale, and are too positive by the electrons that their orbitals miss, as their mean shows. A slab's gap and edges are those of the whole thin slab at its k-points, surface states and underside included, so they aren't the material's own. Those points omit Γ, so they can overstate even the slab's gap, and serve only to compare states. Where a molecule has no bound empty level, its LUMO is a state of its box. The dipole is the whole cell's, and is positive where its positive end is on top.", "in_order": [{"state": "the surface before the step", "is": "a minimum", "bonded_neighbours_Å": {"Si11": "Si23 2.33, Si27 2.33, Ge12 2.45", "Ge12": "Si11 2.45, Si24 2.47, Si28 2.47"}, "loewdin_charges_e": {"Si11": 0.27, "Ge12": -0.16, "mean of all atoms": 0.04}, "gap_eV": {"r²SCAN+rVV10": 0.59, "HSE06-D3(BJ)": 0.97}, "band_edges_from_the_vacuum_eV": {"r²SCAN+rVV10": {"highest_filled": -5.33, "lowest_empty": -4.74}, "HSE06-D3(BJ)": {"highest_filled": -5.49, "lowest_empty": -4.53}}, "dipole_e_Å": -0.3}, {"state": "the arriving gas", "is": "a molecule of AsH₃", "lengths_Å": {"As145–H146": 1.52}, "stiff_vibrations_per_cm": [2189, 2204, 2204], "bonded_neighbours_Å": {"As145": "H148 1.52, H147 1.52, H146 1.52", "H146": "As145 1.52"}, "loewdin_charges_e": {"As145": 0.09, "H146": 0.03, "mean of all atoms": 0.04}, "homo_lumo_gap_eV": {"r²SCAN+rVV10": 6.79, "HSE06-D3(BJ)": 6.85}}, {"state": "the path's start", "is": "a minimum", "energy_eV": -1.08, "lengths_Å": {"As145–Si11": 2.42, "H146–Ge12": 4.39, "As145–H146": 1.5}, "stiff_vibrations_per_cm": [2064, 2259, 2278], "bonded_neighbours_Å": {"Si11": "Si23 2.36, Si27 2.36, As145 2.42, Ge12 2.51", "Ge12": "Si28 2.48, Si24 2.48, Si11 2.51", "As145": "H146 1.50, H148 1.50, H147 1.52, Si11 2.42", "H146": "As145 1.50"}, "loewdin_charges_e": {"Si11": 0.12, "Ge12": -0.2, "As145": 0.44, "H146": 0.07, "mean of all atoms": 0.04}, "gap_eV": {"r²SCAN+rVV10": 0.63, "HSE06-D3(BJ)": 1.01}, "dipole_e_Å": 0.2}, {"state": "the saddle", "is": "a saddle", "energy_eV": -0.36, "lengths_Å": {"As145–Si11": 2.39, "H146–Ge12": 2.05, "As145–H146": 1.68}, "angles_deg": {"H146–As145–Si11": 85, "As145–H146–Ge12": 117}, "imaginary_wavenumber_per_cm": 861, "stiff_vibrations_per_cm": [1327, 2121, 2242], "bonded_neighbours_Å": {"Si11": "Si23 2.34, Si27 2.34, As145 2.39, Ge12 2.48", "Ge12": "Si28 2.43, Si24 2.43, Si11 2.48", "As145": "H148 1.50, H147 1.52, H146 1.68, Si11 2.39", "H146": "As145 1.68"}, "loewdin_charges_e": {"Si11": 0.1, "Ge12": -0.18, "As145": 0.28, "H146": 0.06, "mean of all atoms": 0.04}, "gap_eV": {"r²SCAN+rVV10": 0.64, "HSE06-D3(BJ)": 1.02}, "dipole_e_Å": 0.11}, {"state": "the path's end", "is": "a minimum", "energy_eV": -2.09, "lengths_Å": {"As145–Si11": 2.38, "H146–Ge12": 1.53, "As145–H146": 3.98}, "stiff_vibrations_per_cm": [2070, 2113, 2150], "bonded_neighbours_Å": {"Si11": "Si23 2.36, Si27 2.36, As145 2.38, Ge12 2.45", "Ge12": "H146 1.53, Si28 2.40, Si24 2.40, Si11 2.45", "As145": "H148 1.52, H147 1.53, Si11 2.38", "H146": "Ge12 1.53"}, "loewdin_charges_e": {"Si11": 0.14, "Ge12": 0.05, "As145": 0.03, "H146": -0.01, "mean of all atoms": 0.04}, "gap_eV": {"r²SCAN+rVV10": 0.64, "HSE06-D3(BJ)": 1.02}, "dipole_e_Å": -0.25}]}, "structures": {"about": "Positions in Å of the reacting groups and the atoms that hold them, with the vacuum along +z. The slab is periodic in its plane, so two bonded atoms may be printed a cell apart. The minima and saddles are r²SCAN+rVV10's.", "the path's start": "Si11 8.50 7.69 14.78; Ge12 10.92 7.69 15.44; Si23 7.81 5.68 13.76; Si24 11.41 5.88 13.82; Si27 7.81 9.70 13.76; Si28 11.41 9.50 13.82; As145 7.19 7.69 16.81; H146 7.37 6.55 17.76; H147 5.69 7.68 16.59; H148 7.35 8.87 17.72", "the saddle": "Si11 8.39 7.68 14.80; Ge12 10.83 7.68 15.24; Si23 7.79 5.66 13.78; Si24 11.43 5.82 13.78; Si27 7.79 9.71 13.79; Si28 11.44 9.55 13.79; As145 8.31 7.60 17.19; H146 9.98 7.39 17.08; H147 7.20 6.93 17.97; H148 8.19 9.02 17.66", "the path's end": "Si11 8.28 7.68 14.99; Ge12 10.73 7.69 15.05; Si23 7.81 5.71 13.78; Si24 11.42 5.78 13.75; Si27 7.80 9.66 13.79; Si28 11.42 9.59 13.75; As145 7.42 7.54 17.20; H146 11.33 7.69 16.46; H147 5.99 7.53 16.66; H148 7.40 9.06 17.34"}, "notes_on_the_results": {"doubts": ["The program warned of the lowest product in HSE06-D3(BJ) (dispersion reference change)."]}, "run_times": ["relaxations with the learned potential PET-MAD and D3(BJ) (144 atoms): 45 s on 8 vCPUs (Intel Xeon).", "r²SCAN+rVV10 relaxation in our DFT code, with the learned potential PET-MAD choosing the steps, 10 runs (144 to 148 atoms): 54 to 364 s each on 16 vCPUs (AMD EPYC, Intel Xeon).", "r²SCAN+rVV10 single point in our DFT code, with a search for lower electronic states, 13 runs (144 to 148 atoms): 119 to 364 s each on 16 vCPUs (AMD EPYC, AMD EPYC 9755, Intel Xeon 6975P-C, Intel Xeon Platinum 8488C).", "search for the step's paths with the learned potential PET-MAD and D3(BJ), 2 runs (148 to 162 atoms): 3,575 to 7,856 s each on 16 vCPUs (AMD EPYC).", "r²SCAN+rVV10 relaxation of a molecule in our DFT code, with the learned potential PET-MAD choosing the steps (4 atoms): 14 s on 8 vCPUs (AMD EPYC).", "r²SCAN+rVV10 single point of a molecule in our DFT code, with a search for lower electronic states (4 atoms): 15 s on 8 vCPUs (AMD EPYC).", "r²SCAN+rVV10 search for saddles and their ends in our DFT code, with the learned potential PET-MAD choosing the steps (148 atoms): 1,322 s on 16 vCPUs (AMD EPYC).", "search for the lowest product with the learned potential PET-MAD and D3(BJ) (148 atoms): 398 s on 16 vCPUs (AMD EPYC).", "rev-vdW-DF2 single point in our DFT code, with a search for lower electronic states, 2 runs (144 to 148 atoms): 67 to 166 s each on 16 vCPUs (AMD EPYC, AMD EPYC 9755).", "RPBE single point in our DFT code, with a search for lower electronic states, 2 runs (144 to 148 atoms): 48 to 50 s each on 16 vCPUs (AMD EPYC).", "HSE06-D3(BJ) single point in our DFT code, with a search for lower electronic states (148 atoms): 30 s on one H100.", "rev-vdW-DF2 single point of a molecule in our DFT code, with a search for lower electronic states (4 atoms): 11 s on 8 vCPUs (AMD EPYC).", "RPBE single point of a molecule in our DFT code, with a search for lower electronic states (4 atoms): 7 s on 8 vCPUs (AMD EPYC).", "HSE06-D3(BJ) single point of a molecule in our DFT code, with a search for lower electronic states (4 atoms): 12 s on 8 vCPUs (AMD EPYC).", "HSE06-D3(BJ) single point in our DFT code, with a search for lower electronic states (144 atoms): 21 s on one H200.", "rev-vdW-DF2 single points on 3 structures in our DFT code, with a search for lower electronic states (148 atoms): 226 s on 16 vCPUs (AMD EPYC).", "RPBE single points on 3 structures in our DFT code, with a search for lower electronic states (148 atoms): 223 s on 16 vCPUs (AMD EPYC).", "HSE06-D3(BJ) single points on 3 structures in our DFT code, with a search for lower electronic states (148 atoms): 70 s on one H200.", "r²SCAN+rVV10 force constants by finite differences in our DFT code, 4 runs (144 to 148 atoms): 310 to 864 s each on 16 vCPUs (AMD EPYC).", "r²SCAN+rVV10 force constants by finite differences in our DFT code (4 atoms): 38 s on 8 vCPUs (AMD EPYC)."]}